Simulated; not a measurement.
{"series": "Kinks every 4 periods in the step along [1-11] between the (110) terraces of bcc crystals", "what_changes": "the crystal", "about": "These values are gathered from the members' own records, and the series may have further members that aren't given here. A pair of members is compared in the methods that have both. The methods disagree on it if two put it in opposite orders, each by more than any stated margin, and it's otherwise too close to tell if one is within that margin. Signs are counted likewise. A percentage is null where the mean size is within the margin. Agreement between methods doesn't show that they're right.", "quantities": [{"quantity": "the kink's energy, in meV", "methods_and_checks": [{"for": ["Mo", "W"], "about": "Single points in VASP on PBEsol's structures, each stretched to the method's own bulk lattice, at 0 K and with no reconstruction. The slabs are about 12.5 Å thick, with 0.3 eV of smearing. The method missed our check against ten measured kink energies: r²SCAN+rVV10 was within about 35% on Cu, Ag and Ni, up to 53% high on Pt, and far off on Pb. It was far off on TiN too, in a comparison that isn't like for like."}, {"for": ["Ta"], "about": "Single points in VASP on PBEsol's structures, each stretched to the method's own bulk lattice, at 0 K and with no reconstruction. The slabs are about 18 Å thick, with 0.3 eV of smearing. The method missed our check against ten measured kink energies: r²SCAN+rVV10 was within about 35% on Cu, Ag and Ni, up to 53% high on Pt, and far off on Pb. It was far off on TiN too, in a comparison that isn't like for like."}], "members": [{"member": "Mo", "r²SCAN+rVV10": 330.0, "PBEsol": 312.0, "RPBE": 275.0, "LDA": 318.0}, {"member": "Ta", "note": "In r²SCAN+rVV10, spin lowers a thinner kinked slab by 5 meV for each kink, so that method's values, which are without spin, aren't of its lowest state. The other methods weren't tried with spin.", "r²SCAN+rVV10": 121.0, "PBEsol": 153.0, "RPBE": 108.0, "LDA": 177.0}, {"member": "W", "r²SCAN+rVV10": 478.0, "PBEsol": 459.0, "RPBE": 416.0, "LDA": 462.0}], "agreement": {"margin": 15.0, "all methods": {"on_each_member's_sign": {"agree": 3, "disagree": 0}, "on_each_pair's_order": {"agree": 3, "disagree": 0}}, "PBEsol against r²SCAN+rVV10": {"on_each_member's_sign": {"agree": 3, "disagree": 0}, "on_each_pair's_order": {"agree": 3, "disagree": 0}, "mean_difference": -1.67, "mean_absolute_difference_as_percent_of_the_mean_size": 7.4, "mean_absolute_difference_in_changes_between_members_as_percent_of_their_mean_size": 14.3}, "RPBE against r²SCAN+rVV10": {"on_each_member's_sign": {"agree": 3, "disagree": 0}, "on_each_pair's_order": {"agree": 3, "disagree": 0}, "mean_difference": -43.3, "mean_absolute_difference_as_percent_of_the_mean_size": 14.0, "mean_absolute_difference_in_changes_between_members_as_percent_of_their_mean_size": 13.7}, "LDA against r²SCAN+rVV10": {"on_each_member's_sign": {"agree": 3, "disagree": 0}, "on_each_pair's_order": {"agree": 3, "disagree": 0}, "mean_difference": 9.33, "mean_absolute_difference_as_percent_of_the_mean_size": 9.0, "mean_absolute_difference_in_changes_between_members_as_percent_of_their_mean_size": 20.2}}}]}